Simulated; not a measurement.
{"formula": "Zr6MoAu", "space_group": "I4/mmm", "property": "Mössbauer parameters", "of": {"nucleus": "197Au"}, "method": {"name": "r²SCAN", "program": "dft", "known_error": "Those of linear gold(I) were 11 to 38% too small, and those of square-planar gold(III) up to 1.9 mm/s off, most of all where the measured one is near zero."}, "notes": ["Spin–orbit coupling is left out, which can move the gradients at and beside Au. In our tests it moved some heavy elements' by next to nothing, and Bi's in Bi₂Se₃ by over half.", "The line was fitted to shifts from −1.47 to +2.45 mm/s, so one outside that range may be further off."], "values": {"sites": {"Au": {"isomer_shift_mm_per_s": null, "quadrupole_splitting_mm_per_s": 0.09, "Vzz_1e21_V_per_m2": 0.87, "asymmetry": 0, "Vzz_axis": "along c"}}}, "structure": {"cell": {"a": 4.703, "c": 15.282}, "sites": [["Zr", "4e", 0, 0, 0.2435], ["Zr", "8g", 0, 0.5, 0.1121], ["Mo", "2a", 0, 0, 0], ["Au", "2b", 0, 0, 0.5]], "relaxed_in": "r²SCAN", "starting_structure": "a calculated one from the Alexandria database"}, "ground_state": {"method": "r²SCAN", "program": "dft", "energy_above_hull_meV_per_atom": 89, "magnetic_order": "none"}, "notes_on_the_results": {"notes": ["The parameters are for atoms at rest. Velocities are for the γ ray of 77.3 keV. The splitting has the sign of eQVzz, for the ground level's tabulated quadrupole moment Q of +547 mb (Stone, IAEA, INDC(NDS)-0833, 2021).", "At Au the isomer shift comes out as +5.09 mm/s.", "At Au, a coarser mesh of k-points changes the quadrupole splitting by 0.01 mm/s.", "By Löwdin's projections in the DFT code, Au's d orbitals hold 9.49 electrons, and dxy + dx²−y² − (dxz + dyz)/2 − dz² is −0.02, with z along the axis of Vzz. These counts move charge from anions to cations, so they compare only between sites with like neighbours, and to about 0.03 electron. A positive imbalance makes Vzz more positive, but uneven p orbitals, which aren't counted, often outweigh it.", "The isomer shift is against a source in Pt, from the density at the nucleus by a straight line that is fitted to the measured shifts of 12 sites. It misses those by nearly a fifth of their range, so the shift isn't given as a value."]}, "run_times": {"this_property": ["r²SCAN single point with electric field gradients (8 atoms, 2,352 k-points): 34 s on 4 vCPUs (AMD EPYC).", "r²SCAN single point with electric field gradients on a coarser k-mesh as a check (8 atoms, 1,125 k-points): 30 s on 4 vCPUs (Intel Xeon).", "r²SCAN single point (8 atoms, 512 k-points): 17 s on 4 vCPUs (AMD EPYC).", "Together these used 5.4 vCPU-minutes."]}}